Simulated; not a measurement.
{"formula": "Ba5ZnI4", "space_group": "I4/m", "property": "band gap", "method": {"name": "HSE06, without phonons or spin–orbit coupling", "program": "dft", "known_error": "In our tests HSE06 left no gap in two magnets that are measured to have one of about 1 eV or more."}, "notes": ["The calculation keeps the crystal's symmetry, so it could miss a gap that needs orbitals or charges to order, or atoms to pair.", "The remaining notes are on the crystal's structure and ground state.", "Without a U, r²SCAN+rVV10 can turn an insulating oxide or halide with moments into a metal.", "r²SCAN+rVV10 can give a metal moments that are too large, or that the real one lacks, and can choose the wrong order."], "caution": "The crystal's structure or ground state is in some doubt; see the notes after the results.", "structure": {"cell": {"a": 10.987, "c": 6.964}, "sites": [["Ba", "2a", 0, 0, 0], ["Ba", "8h", 0.2187, 0.3999, 0], ["Zn", "2b", 0, 0, 0.5], ["I", "8h", 0.0915, 0.691, 0]], "relaxed_in": "r²SCAN+rVV10", "starting_structure": "a calculated one from the Alexandria database"}, "values": {"band_gap_eV": 0.0, "sizes_of_the_largest_moments_within_atomic_spheres_μB": {"Zn": 0.18}}, "ground_state": {"method": "r²SCAN+rVV10", "program": "dft", "energy_above_hull_meV_per_atom": 0, "band_gap_eV": 0.0, "band_gap_with_spin_orbit_eV": 0.0, "magnetic_order": "antiferromagnetic"}, "notes_on_the_results": {"notes": ["The remaining notes are on the crystal's structure and ground state.", "In its magnetic order, a distortion shifts atoms by up to 0.02 Å, which is averaged out in the structure that is given."]}, "run_times": {"this_property": ["HSE06 single point with band energies (20 atoms, 12 k-points, bands at 10 k-points, spin-polarised): 4.3 min on 32 vCPUs (Intel Xeon)."]}}